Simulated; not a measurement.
{"formula": "SrLaPdAu", "space_group": "Amm2", "property": "Mössbauer parameters", "of": {"nucleus": "197Au"}, "method": {"name": "r²SCAN", "program": "dft", "known_error": "Those of linear gold(I) were 11 to 38% too small, and those of square-planar gold(III) up to 1.9 mm/s off, most of all where the measured one is near zero."}, "notes": ["Spin–orbit coupling is left out, which can move the gradients at and beside Au. In our tests it moved some heavy elements' by next to nothing, and Bi's in Bi₂Se₃ by over half.", "The line was fitted to shifts from −1.47 to +2.45 mm/s, so one outside that range may be further off."], "values": {"sites": {"Au": {"isomer_shift_mm_per_s": null, "quadrupole_splitting_mm_per_s": 1.16, "Vzz_1e21_V_per_m2": 10.9, "asymmetry": 0.0, "Vzz_axis": "along b"}}}, "structure": {"cell": {"a": 4.611, "b": 4.116, "c": 11.518}, "sites": [["Sr", "2a", 0, 0, 0], ["La", "2b", 0.5, 0, 0.2735], ["Pd", "2a", 0, 0, 0.7262], ["Au", "2b", 0.5, 0, 0.5621]], "relaxed_in": "r²SCAN", "starting_structure": "a calculated one from the Alexandria database"}, "ground_state": {"method": "r²SCAN", "program": "dft", "energy_above_hull_meV_per_atom": 43, "magnetic_order": "none"}, "notes_on_the_results": {"notes": ["The parameters are for atoms at rest. Velocities are for the γ ray of 77.3 keV. The splitting has the sign of eQVzz, for the ground level's tabulated quadrupole moment Q of +547 mb (Stone, IAEA, INDC(NDS)-0833, 2021).", "At Au the isomer shift comes out as +7.25 mm/s.", "By Löwdin's projections in the DFT code, Au's d orbitals hold 9.64 electrons, and dxy + dx²−y² − (dxz + dyz)/2 − dz² is −0.01, with z along the axis of Vzz. These counts move charge from anions to cations, so they compare only between sites with like neighbours, and to about 0.03 electron. A positive imbalance makes Vzz more positive, but uneven p orbitals, which aren't counted, often outweigh it.", "The isomer shift is against a source in Pt, from the density at the nucleus by a straight line that is fitted to the measured shifts of 12 sites. It misses those by nearly a fifth of their range, so the shift isn't given as a value."]}, "run_times": {"this_property": ["r²SCAN single point with electric field gradients (4 atoms, 9,438 k-points): 97 s on 16 vCPUs (Intel Xeon).", "r²SCAN single point with electric field gradients on a coarser k-mesh as a check (4 atoms, 3,600 k-points): 95 s on 4 vCPUs (Intel Xeon).", "r²SCAN single point (4 atoms, 1,920 k-points): 74 s on 4 vCPUs (AMD EPYC).", "Together these used 37 vCPU-minutes."]}}